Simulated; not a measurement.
{"formula": "SiO2", "space_group": "P6_222", "property": "Pockels effect", "method": {"name": "r²SCAN perturbation theory for χ⁽²⁾, the Raman tensors, the Born charges and the vibrations at Γ, in a clamped cell at 0 K and at low optical frequency", "program": "The DFT code, with our own scripts for combining those by Veithen, Gonze and Ghosez's formula", "known_error": "In our tests of χ⁽²⁾, from which the electrons' part follows, on 17 crystals with gaps over 1.5 eV in r²SCAN, a main entry was typically 15% from the one measured with infrared light and at worst 3 times it, in NaNO₂, and small entries were far rougher."}, "notes": ["The remaining notes are on the crystal's structure and ground state.", "A real form can lie above another if it is made at high pressure or temperature. DFT can also misrank two forms, as r²SCAN puts rutile above anatase, and hcp Co above bcc.", "The gap in r²SCAN is typically 20 to 30% too narrow, by our tests."], "caution": "The crystal's structure or ground state is in some doubt; see the notes after the results.", "structure": {"cell": {"a": 5.06, "c": 5.54}, "sites": [["Si", "3c", 0.5, 0, 0], ["O", "6j", 0.2083, 0.4166, 0.5]], "relaxed_in": "r²SCAN", "starting_structure": "a measured one from the Crystallography Open Database"}, "values": {"largest_r_pm_per_V": null, "largest_n3r_pm_per_V": null, "largest_n3r_over_the_permittivity_along_the_field_pm_per_V": null, "refractive_indices_for_light_polarised": {"across c": 1.506, "along c": 1.512}}, "measured": ["Measured: refractive index 1.533 (β-quartz, at 589 nm, in the basal plane, high-temperature phase).", "Measured: refractive index 1.54 (high-temperature quartz, at 589 nm, along c, high-temperature form).", "Measured: refractive index 1.53 (high quartz, at 589 nm, in the basal plane)."], "ground_state": {"method": "r²SCAN", "program": "dft", "energy_above_hull_meV_per_atom": 10, "magnetic_order": "none"}, "notes_on_the_results": {"notes": ["No r is given. A vibration at Γ is imaginary, at 73i cm⁻¹, so in r²SCAN the crystal would distort, unless zero-point motion or heat holds it. The ions' response is given only at a minimum. That vibration's kinetic energy is 90% O. Moving the atoms along the vibration at 73i cm⁻¹ would lower the space group to P3_221.", "The electrons' response keeps r²SCAN's own gap, which is about 6.3 eV on its k-mesh, though a mesh can miss the band edges. Symmetry forbids the electrons' part of r at low frequency.", "The remaining notes are on the crystal's structure and ground state.", "The crystal lies 10 meV per atom above another structure of this formula, a measured one (COD 9005017) in space group P3_221."]}, "run_times": {"this_property": ["r²SCAN DFPT Raman tensors and χ⁽²⁾ with their ground state (9 atoms, 3×3×3 k-mesh, 4×4×4 k-mesh for the density and further k-points of its own for the field's response): 10 s on 16 vCPUs (AMD EPYC).", "r²SCAN DFPT Γ-point phonons, permittivity and Born charges with their ground state (9 atoms, 100 k-points, 100-point k-mesh for the density and further k-points of its own for the field's response): 21 s on 4 vCPUs (Intel Xeon 6975P-C).", "Together these used 4.1 vCPU-minutes."]}}